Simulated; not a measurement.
{"formula": "PtN2S2", "space_group": "C2/m", "property": "point defect", "of": {"defect": "Pt vacancy"}, "method": {"name": "r²SCAN+rVV10 supercell at one k-point, searched from several starting structures in PBEsol, corrected for its size, and set against HSE06's band edges", "program": "VASP 6.6.1, with our DFT code for the band edges and the permittivity, and pydefect 0.10.1 for the correction"}, "notes": ["Charges from +2 to −4 were calculated, in a supercell of 60 atoms whose images lie 10.6 Å apart. There, at one mean-value k-point, away from Γ, VASP relaxed 26 defect structures with PBEsol, and then, with r²SCAN+rVV10, the best at each charge that the defect held. A relaxation stops, often at its first step in the second functional, once it is predicted to gain under 4 meV more in the first or 8 meV in the second, and that gain is counted. One that runs out of steps may have up to 50 meV left. The size correction (after Kumagai and Oba) uses a static permittivity of 2.9 to 9.4 by axis.", "Two or more of the vacancy's holes can bond the anions around it in many ways, and the search began from few of those. In our tests on cations' vacancies a wider one lowered some states by over 1 eV, and changed the stable charges of 25 of 38, mostly by adding a positive one low in the gap. So at the charges that hold that many holes the energy may be too high, and a stable charge or a level may be missing or wrong.", "The remaining notes are on the crystal's structure and ground state.", "The gap in r²SCAN+rVV10 is typically 20 to 30% too narrow, by our tests."], "caution": "Some of these results are doubtful; see the notes after them.", "values": {"host_band_gap_eV": 2.67, "stable_charges": [1, 0, -1, -2], "further_charges_may_be_stable": true, "transition_levels": [{"charges": "+1/0", "above_valence_band_eV": 0.85, "below_conduction_band_eV": 1.81}, {"charges": "0/-1", "above_valence_band_eV": 1.98, "below_conduction_band_eV": 0.69}, {"charges": "-1/-2", "above_valence_band_eV": 2.41, "below_conduction_band_eV": 0.26}], "formation_energy_with_fermi_level_at_valence_band_top_eV": {"+2": 2.94, "+1": 2.02, "0": 2.88, "-1": 4.86, "-2": 7.26, "-3": 10.34}, "formation_energy_with_fermi_level_in_mid_gap_eV": 2.88, "growth_for_these_energies": {"chemical_potentials_from_elements_at_0_K_eV": {"Pt": -1.33}, "in_equilibrium_with": ["elemental S", "solid PtS₂ from the Materials Project"]}, "opposite_growth": {"chemical_potentials_from_elements_at_0_K_eV": {"Pt": -0.74}, "in_equilibrium_with": ["solid PtS₂ from the Materials Project", "solid PtS from the Materials Project"], "adds_to_formation_energy_eV": 0.59}, "unpaired_electrons": {"+1": 1, "0": 0, "-1": 1, "-2": 0}, "capture_of_a_carrier": {"charge_before": 1, "captures": "electron", "zero_phonon_line_eV": 1.81, "relaxation_energy_eV": 0.04, "mean_phonon_energy_meV": null, "huang_rhys_factor": null, "classical_barrier_to_nonradiative_capture_eV": null, "emission_peak_if_radiative_eV": 1.77, "emission_width_at_300_K_eV": 0.11}}, "structure": {"cell": {"a": 6.117, "b": 3.528, "c": 9.237, "beta": 95.18}, "sites": [["Pt", "2a", 0, 0, 0], ["N", "4i", 0.0416, 0, 0.45], ["S", "4i", 0.3149, 0, 0.8651]], "relaxed_in": "r²SCAN+rVV10", "starting_structure": "a calculated one from the Alexandria database"}, "ground_state": {"method": "r²SCAN+rVV10", "program": "our DFT code", "energy_above_hull_meV_per_atom": 20, "magnetic_order": "none"}, "notes_on_the_results": {"notes": ["Aligned by the mean electrostatic potential, HSE06's valence-band top lies 0.37 eV below r²SCAN+rVV10's, and its conduction-band bottom 0.32 eV above r²SCAN+rVV10's, whose gap is 1.97 eV with the supercell's settings. These values leave out spin–orbit coupling, which narrows the ground state's gap by 0.05 eV. Unless it is said below, a deep level stays put while those edges move, so its depth changes by that edge's shift.", "At a charge of 0, its 6 nearest S (at first 2.39 Å away) move by up to 0.5 Å outwards and 0.5 Å inwards, and 4 atoms have between them formed 2 S–S bonds of 2.12 Å. At a charge of −1, with one unpaired electron and 68% of the atoms' spin on two S, its 6 nearest S (at first 2.39 Å away) move by up to 0.5 Å outwards and 0.6 Å inwards, and two S have formed a bond of 2.10 Å. At a charge of +1, with one unpaired electron and 70% of the atoms' spin on two S, its 6 nearest S (at first 2.39 Å away) move by up to 0.5 Å outwards and 0.5 Å inwards, and 4 atoms have between them formed 2 S–S bonds of 2.11 Å. At a charge of −2, its 6 nearest S (at first 2.39 Å away) move by up to 0.4 Å outwards and 0.6 Å inwards, and two S have formed a bond of 2.09 Å.", "By these energies the crystal can't form from N₂ at 1000 K and 1 bar (−1.03 eV for N), so, of the growths that its competing phases allow, the one that needs the least of that gas is taken, whether or not it is the best. These energies put the crystal 2 meV per atom above its competing phases of other formulas, which is within the functional's error, so it is taken as level with them, which narrows the chemical potentials' range or fixes them.", "At a charge of +1 the defect can capture an electron from the conduction-band bottom, which frees 1.81 eV. The atoms then move, by 1.1 amu^½ Å in mass-weighted distance, and give 0.04 eV to phonons, so the emission peaks at 1.77 eV. They relax too little within the cell for the phonons' energy to be told from noise, but by a classical estimate the band is 0.11 eV wide at half its height at 300 K. As it came, that energy is 36 meV, for a Huang–Rhys factor of 1.2, which is only for information. The two states' parabolas cross 17.9 eV up, which is the classical barrier to capture without light. Any error in HSE06's gap passes into these energies. With so little relaxation the barrier can't be told from noise either. In our tests in GaN, this method's emission peaks were 0.15 to 0.9 eV too low.", "That near the conduction-band bottom, and at so high a charge, (−1/−2) may not lie in the gap at all, given the error of the correction for the cell's size.", "With the Fermi level at the valence-band top, the formation energy is 13.89 eV at a charge of −4. By these runs that charge is never stable, and in a larger cell the defect may not keep it.", "At a charge of −3, where it isn't stable, the last carriers may be the band's own, which only so small a cell holds near the defect. The size correction reaches 2.9 eV, so the energy at a charge of −3 is less sure. The level (−1/−2) lies inside r²SCAN's own conduction band, and would leave the gap if it moved with that edge to HSE06's. In such a compound of Pt, HSE06's gap may be too wide as well as too narrow, and the levels' depths err with it. The edges' error also passes into the formation energies of charged states, and of those with a shallow or localised carrier."], "on_the_method": {"known_error": "This sort of defect wasn't checked systematically, but donors' levels deeper than 0.1 eV were 0.4 eV from measured ones on average, and anion vacancies' 0.6 eV; formation energies were 0.5 eV off for Schottky and Frenkel pairs, nearly all in halides, and a like calculation of neutral oxygen vacancies was 0.8 eV off."}}, "run_times": {"this_property": ["Our DFT code, r²SCAN single point, 2 runs (5 atoms): 5 s (98 k-points) and 11 s (384 k-points) on 4 vCPUs (AMD EPYC).", "Our DFT code, r²SCAN single point with band energies, 3 runs (5 atoms, 98 k-points): from 5 s (bands at 15 k-points) to 8 s (bands at 165 k-points) on 4 vCPUs (AMD EPYC), summing to 19 s.", "Our DFT code, HSE06 single point with band energies (5 atoms, 98 k-points, bands at 10 k-points): 47 s on 16 vCPUs (AMD EPYC).", "Our DFT code, r²SCAN single point with band energies (5 atoms, 192 k-points, bands at 4 k-points): 6 s on 4 vCPUs (AMD EPYC).", "Our DFT code, r²SCAN DFPT Γ-point phonons, permittivity and Born charges with their ground state (5 atoms, 192 k-points, further k-points of its own for the field's response): 28 s on 16 vCPUs (AMD EPYC).", "pydefect, finite-size charge corrections, 34 runs: 2 to 3 s each on 4 vCPUs, summing to 75 s.", "Its runs, timed or not, include those on the perfect crystal, and any on an element, but not those behind its hull of competing phases."]}}